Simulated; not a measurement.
{"formula": "Cu3Al2(SeO3)6", "space_group": "P2_1/c", "property": "relaxed structure and formation energy", "method": {"name": "r²SCAN+U (U = 3 eV on Cu)", "program": "dft", "known_error": "On oxides, oxysalts and halides of mono- and divalent Cu in our tests, each left out of the fit of its elements' energies, it missed measured formation enthalpies by 0.02 eV per atom on average. Its competing phases and elements may have used any of our builds. Put on one zero, their energies agreed within 0.13 meV per atom in nine of ten, but about one magnetic run in fifty ended in another state."}, "notes": ["A learned potential took the relaxation's first steps, and DFT finished it. No distortion of lower symmetry was looked for, except any that an order of spins or orbitals brings, so the crystal may be unstable against one.", "The hull is built from a list of measured and predicted phases of these elements, in the same method. Most of those were relaxed by a learned potential and then loosely by DFT, which in a few left the potential's cell as it was.", "The energies of the metals with a U, and of O₂, F₂ and Cl₂, each have a shift that is fitted to measured formation enthalpies.", "A label such as Cu1 counts that element's sites, in the structure's order.", "The formation energy is relative to Cu's fitted energy, fcc Al, trigonal Se and O₂'s fitted energy.", "Our list of phases has no other structure of this formula, so none was compared.", "In our tests on ten oxides and oxychlorides of divalent Cu, the gap in r²SCAN with a U missed measured ones by 0.4 eV on average, and was from 1.0 too narrow to 0.4 too wide.", "r²SCAN+U can choose the wrong magnetic order, or give one to a crystal that really has none."], "caution": "Some of these results are doubtful; see the notes after them.", "structure": {"cell": {"a": 12.135, "b": 8.129, "c": 7.571, "beta": 96.08}, "sites": [["Cu", "2a", 0, 0, 0], ["Cu", "4e", 0.1226, 0.1186, 0.3727], ["Al", "4e", 0.3261, 0.5054, 0.1362], ["Se", "4e", 0.1077, 0.6868, 0.1881], ["Se", "4e", 0.2896, 0.0986, 0.0512], ["Se", "4e", 0.4567, 0.7013, 0.8705], ["O", "4e", -0.0005, 0.2357, 0.9608], ["O", "4e", 0.0178, 0.5316, 0.2418], ["O", "4e", 0.1788, 0.0327, 0.1496], ["O", "4e", 0.1821, 0.5934, 0.04], ["O", "4e", 0.2506, 0.0249, 0.845], ["O", "4e", 0.2539, 0.1941, 0.5183], ["O", "4e", 0.3687, 0.7224, 0.2003], ["O", "4e", 0.3834, 0.5319, 0.9194], ["O", "4e", 0.446, 0.1099, 0.7466]], "relaxed_in": "r²SCAN+U (U = 3 eV on Cu)", "before_relaxation": {"source": "a guess, made by putting other elements into another crystal's structure, and relaxing or resizing it with learned potentials", "space_group": "P2_1/c", "cell": {"a": 12.166, "b": 8.144, "c": 7.58, "beta": 96.26}, "sites": [["Cu", "2a", 0, 0, 0], ["Cu", "4e", 0.1221, 0.1183, 0.3786], ["Al", "4e", 0.3267, 0.5038, 0.1374], ["Se", "4e", 0.1098, 0.6891, 0.1924], ["Se", "4e", 0.2891, 0.097, 0.0534], ["Se", "4e", 0.456, 0.7007, 0.8722], ["O", "4e", 0.0008, 0.2325, 0.9536], ["O", "4e", 0.016, 0.5384, 0.2476], ["O", "4e", 0.1778, 0.0315, 0.1493], ["O", "4e", 0.1804, 0.5923, 0.042], ["O", "4e", 0.2513, 0.0265, 0.8453], ["O", "4e", 0.2546, 0.1949, 0.5217], ["O", "4e", 0.3676, 0.7206, 0.2034], ["O", "4e", 0.3817, 0.5319, 0.9197], ["O", "4e", 0.4485, 0.1083, 0.7471]]}}, "values": {"formation_energy_eV_per_atom": -1.328, "energy_above_hull_meV_per_atom": 0, "band_gap_eV": 1.64, "gap_is_direct": false, "least_direct_gap_eV": 1.67, "density_g_per_cm3": 4.5, "volume_Å3_per_atom": 12.8, "magnetic_order": "antiferromagnetic", "kind_of_order_is_decided_in_this_method": true, "net_moment_μB_per_formula_unit": 0.0, "dimensions_of_bonding": 3, "is_polar": false, "nearest_neighbours_Å": {"Se–O": 1.69, "Al–O": 1.85, "Cu–O": 1.94}, "neighbours": {"Cu1": "6 O (2 at 1.94, 2 at 2.01 and 2 at 2.35 Å) [CuO₆ octahedron, uneven bonds, angles 73 to 107°]", "Cu2": "5 O at 1.94 to 2.21 Å", "Al": "6 O at 1.85 to 2.01 Å [AlO₆ octahedron, angles 78 to 100°]", "Se1, Se2 and Se3": "3 O at 1.69 to 1.75 Å [SeO₃ trigonal pyramid]", "O1 and O2": "1 Se at 1.74 to 1.75 Å and 2 Cu at 1.94 to 2.07 Å", "O3": "1 Se at 1.69 Å and 2 Cu at 2.01 and 2.35 Å", "O4": "1 Se at 1.69 Å, 1 Al at 1.96 Å (Se–O–Al 116°) and 1 Cu at 2.21 Å", "O5, O7, O8 and O9": "1 Se at 1.69 to 1.72 Å and 1 Al at 1.85 to 1.93 Å (Se–O–Al 122 to 134°)", "O6": "1 Se at 1.75 Å, 1 Cu at 1.94 Å and 1 Al at 2.01 Å"}, "shortest_distances_of_other_pairs_Å": {"Cu–Al": 3.17, "Cu–Cu": 3.2}, "lowest_mixture_of_other_formulas": [{"formula": "CuAl2(SeO3)4", "space_group": "P2_1/c", "share_of_atoms": 0.655, "formation_energy_eV_per_atom": -1.552, "structure_is_by_analogy": true}, {"formula": "CuSeO3", "space_group": "Pbca", "share_of_atoms": 0.345, "formation_energy_eV_per_atom": -0.882, "structure_is_from": "the Materials Project"}], "energy_above_that_mixture_meV_per_atom": -7}, "notes_on_the_results": {"notes": ["Through its 6 O, Cu1 shares edges with 2 Cu, and corners with 2 Cu (Cu–O–Cu 129°) and 6 Se. Through its 5 O, Cu2 shares edges with 1 Cu, 1 Al and 1 Se, and corners with 1 Cu (Cu–O–Cu 129°) and 3 Se. Through its 6 O, Al shares an edge with 1 Cu, and corners with 6 Se. Through its 3 O, Se1 shares an edge with 1 Cu, and corners with 3 Cu and 1 Al. Through its 3 O, Se2 shares corners with 3 Cu and 2 Al. Through its 3 O, Se3 shares corners with 3 Al.", "The relaxed crystal is itself among the listed phases, one built by analogy with a form of Cu₃Ga₂Se₆O₁₈.", "Occupations of the d shells' natural orbitals, out of 1 for each spin, with U = 3 eV on Cu: Cu1, majority 1.00 × 3, 0.99 × 2 and minority 1.00 × 2, 0.99 × 2, 0.31; Cu2, majority 1.00 × 3, 0.99 × 2 and minority 1.00 × 3, 0.99, 0.31.", "The electrons with a U may settle in several states, and this is the lowest that a search found in this cell.", "The band gap is indirect, from Γ to the zone-boundary point k = (0, 0.5, 0.5). The least direct gap lies at Γ. Here k is in the reciprocal axes of the conventional cell."]}, "run_times": {"relaxation_and_ground_state": ["The learned potential PET-MAD, first guess at the structure, which DFT may not use (58 atoms): 19 s on 4 vCPUs (AMD EPYC).", "r²SCAN+U single point, 30 runs: from 12 s (58 atoms, 18 k-points, spin-polarised, light settings) to 4.7 min (58 atoms, 60 k-points, spin-polarised) on 16 vCPUs, summing to 21 min.", "r²SCAN+U search for the lowest filling of the orbitals (58 atoms, 4 k-points, spin-polarised, light settings): 2.4 min on 4 vCPUs (AMD EPYC).", "r²SCAN+U search for the lowest filling of the orbitals (58 atoms, 4 k-points, spin-polarised, light settings): 31 s on 16 vCPUs (Intel Xeon).", "r²SCAN+U relaxation, 2 runs (58 atoms, 12 k-points, spin-polarised): 59 s (7 steps) and 1.9 min (8 steps) on 16 vCPUs.", "r²SCAN+U single point with band energies, 2 runs (58 atoms, 60 k-points, spin-polarised): 1.8 min (bands at 66 k-points) and 5.3 min (bands at 44 k-points) on 16 vCPUs.", "Together these used 8.6 vCPU-hours."]}}